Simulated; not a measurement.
{"material": "amorphous SiO₂/largely crystalline HfO₂ with an oxide layer of 75% Ho and 25% Gd", "family": "dipole layers between amorphous silica and largely crystalline hafnia", "design": {"dopant": "Ho", "codopant": "Gd", "share": 25}, "added_cations_1e14_per_cm2": {"Gd": 1.81, "Ho": 5.44}, "method": "Learned potentials made this structure. NEP89 quenched the two films, and PET-MAD relaxed them, and then, with every mass set to 25 u, melted the middle of the stack at 5000 K, held it at 3200 K for 4.5 ps, cooled it to 1400 K in 9 ps and then to 100 K, and relaxed it. r²SCAN in VASP at 420 eV (PAW, Γ point, dipole correction) then relaxed it for up to 12 steps, towards 0.12 eV/Å. Atoms tagged 0 stayed where the potentials put them, and those tagged 2 moved as one body. A threshold shift is the vacuum step of a blank, which is the same stack with a layer of HfO₂, less this stack's. The learned potential is poor for open 4f shells, so it melted Y in place of Gd, and only the DFT relaxation tells the two apart. There Gd is trivalent, with its 4f electrons held in the core, so their levels are left out of the gap. The learned potential is poor for open 4f shells, so it melted Y in place of Ho, and only the DFT relaxation tells the two apart. There Ho is trivalent, with its 4f electrons held in the core, so their levels are left out of the gap. Our DFT code has no PAW file of Eu, Gd or Yb with 4f in the core, so VASP calculated these cells. The undoped ones are our DFT code's.", "check_against_measurements": "This method missed its check: for six elements, differences between mean shifts were 0.32 V off, where 0.25 was allowed and predicting no change gives 0.44. That supports a large change's direction, and not its size. The other quantities are unchecked. Measured with Gd alone, in other stacks: about −0.35 V from a cap of unknown dose, though +0.11 V without the gate's silicon overlayer (Caraveo-Frescas et al., Applied Physics Letters, 2012). No measured shift was compared for Ho.", "limits": "There is no silicon channel, gate metal or fixed charge, and the layer was put at the interface by hand. The potentials have no explicit long-range electrostatics. PET-MAD's energies favour large dipoles more than r²SCAN's do, so it probably exaggerates differences between layers. The slab's free faces can set its gap. The melt's height is fixed by an assumed volume for each oxide, which the added thickness mostly repeats.", "note": "This is one small glass. Its step scatters from glass to glass by 0.6 to 1.2 V, depending on the layer, so only the mean of many is a prediction. A state's shares are of its weight inside VASP's PAW spheres, and another division would give other shares.", "caution": "Some of these results are doubtful; see the notes after them.", "zero_of_the_shifts": "The blank only adds HfO₂ to HfO₂, which should shift nothing, yet its vacuum step lies 0.26 ± 0.05 V from that of the stack with no layer, for an unknown cause. So the zero of these shifts is unsure by about that much, and those from the blank were mostly more negative than the measured ones. This layer's mean shift is negative from the blank and positive from the stack with no layer, so the calculation doesn't show which way it moves a threshold.", "threshold_shift_of_all_cells_V": {"mean": -0.245, "standard_error": 0.076, "cells": 127, "mean_from_the_stack_with_no_layer": 0.015}, "r2SCAN": {"vacuum_step_hafnia_less_silica_eV": -0.428, "slab_gap_eV": 4.227, "highest_filled_state_shares": {"O": 0.94, "Si": 0.0, "Hf": 0.05, "Ho": 0.0, "Gd": 0.0}, "lowest_empty_state_shares": {"O": 0.1, "Si": 0.0, "Hf": 0.84, "Ho": 0.03, "Gd": 0.02}, "threshold_shift_V": -0.538, "largest_force_left_eV_per_angstrom": 0.211, "dopants": {"Gd": {"effective_coordination_number": 4.37, "oxygen_bond_angstrom": 2.255, "share_of_its_oxygens_on_Si": 0.71, "share_of_its_oxygens_on_Hf": 0.43}, "Ho": {"effective_coordination_number": 4.76, "oxygen_bond_angstrom": 2.221, "share_of_its_oxygens_on_Si": 0.55, "share_of_its_oxygens_on_Hf": 0.55}}, "Si_O_Si_bridges": 39, "oxygens_on_one_Si": 19, "O_O_bonds": 0}, "HSE06_on_that_structure": {"slab_gap_eV": 5.145}, "structure_from_the_learned_potentials": {"cell_angstrom": [10.5, 10.5, 29.0], "elements": "O Si Si Si O O O Si O O O O O O O Si O O Si Si O O Si O O Si O O Si O Si O Si O Si O O O Si O O O O O Si Si O O O Si O O O O Si O O Si O O O O O Si O Si O Si Si Si O O O O Hf O O O Hf Hf O Hf O Hf Hf O O Hf O O O O Hf O O O O Hf Hf O O O Hf O O Hf O O O O Hf O Hf Hf O O Hf Hf Hf O O O O O O O O O Hf O O Hf Hf Hf Hf O O O O Hf O O O O Ho O O O O Ho Gd Ho Ho O Gd O O Ho O O O Ho O O", "tags": "00010101100101010011101101110001011110000001000010010101011110101100010112121211111222221212111212222222112122211212121121221211112122121122211111111111111111111111", "positions_angstrom": [[7.743, 0.365, 5.481], [9.655, 6.299, 8.1], [7.18, 1.645, 6.356], [8.386, 7.073, 13.846], [1.966, 5.513, 5.684], [2.776, 3.91, 9.679], [10.245, 7.582, 7.315], [2.654, 9.613, 10.199], [1.324, 10.45, 10.802], [6.762, 8.245, 5.287], [7.498, 1.3, 7.934], [4.921, 7.555, 12.149], [8.402, 5.485, 7.45], [3.794, 8.836, 15.092], [0.429, 5.288, 8.022], [3.65, 3.292, 13.866], [3.124, 0.401, 6.708], [3.268, 7.054, 7.446], [9.314, 7.36, 11.106], [3.74, 4.051, 11.02], [4.343, 4.755, 14.205], [9.973, 4.476, 5.73], [4.048, 7.063, 10.924], [2.206, 9.294, 17.304], [5.882, 6.712, 7.274], [9.042, 4.311, 14.452], [5.127, 3.326, 10.922], [7.127, 10.277, 10.084], [1.796, 0.036, 7.578], [5.55, 1.588, 6.157], [4.544, 6.226, 8.032], [9.39, 0.818, 10.057], [3.195, 3.532, 8.124], [9.308, 6.586, 9.672], [0.81, 7.332, 13.319], [5.299, 3.208, 16.011], [1.569, 8.724, 13.265], [1.057, 1.199, 8.472], [6.973, 10.341, 8.483], [4.412, 6.795, 5.148], [4.245, 4.676, 7.65], [9.366, 8.758, 5.296], [4.045, 2.17, 8.233], [2.798, 8.063, 10.669], [7.913, 9.271, 5.876], [8.308, 4.665, 6.052], [7.144, 5.593, 5.249], [2.264, 9.379, 8.623], [2.852, 3.459, 12.304], [2.872, 6.86, 5.868], [5.365, 10.351, 8.125], [4.804, 6.605, 9.57], [7.734, 9.245, 7.525], [3.867, 10.5, 10.743], [6.051, 6.814, 5.662], [3.361, 5.626, 11.406], [7.751, 3.126, 6.026], [8.548, 10.476, 11.209], [0.284, 6.842, 11.777], [3.316, 0.76, 16.215], [8.237, 6.874, 12.223], [1.903, 3.441, 7.112], [1.793, 6.183, 13.939], [0.908, 4.65, 6.589], [9.108, 8.916, 10.97], [3.52, 9.648, 16.418], [0.64, 10.018, 6.607], [0.274, 8.526, 6.116], [4.538, 0.976, 7.275], [0.456, 1.177, 10.006], [1.712, 7.989, 5.478], [7.398, 0.589, 12.316], [8.312, 2.908, 14.904], [2.171, 5.659, 22.031], [10.457, 2.132, 19.572], [10.144, 2.164, 21.824], [9.901, 4.552, 15.854], [2.172, 9.16, 22.034], [3.317, 2.032, 19.772], [10.454, 5.646, 19.636], [4.97, 1.861, 18.642], [7.045, 5.697, 19.325], [0.995, 0.492, 20.302], [3.638, 9.158, 23.431], [6.302, 0.415, 22.33], [7.418, 2.166, 22.032], [4.89, 5.664, 21.847], [6.302, 7.413, 22.33], [7.286, 4.934, 17.316], [4.933, 0.412, 23.804], [9.12, 3.943, 19.003], [7.748, 3.915, 23.848], [6.958, 1.983, 19.569], [6.591, 3.902, 20.186], [3.453, 5.471, 16.746], [7.415, 9.165, 22.035], [7.717, 8.394, 14.497], [3.638, 2.158, 23.432], [8.895, 2.163, 23.412], [10.187, 7.414, 23.779], [7.746, 0.416, 23.847], [10.143, 5.663, 21.824], [3.637, 5.658, 23.429], [4.89, 9.164, 21.848], [0.056, 9.807, 18.282], [1.813, 9.184, 19.422], [2.49, 7.408, 23.848], [8.745, 1.05, 19.706], [2.49, 3.908, 23.847], [4.933, 7.41, 23.805], [1.058, 0.409, 22.312], [0.792, 7.501, 20.164], [0.975, 0.6, 16.97], [1.058, 3.908, 22.31], [6.356, 0.228, 20.237], [2.489, 0.408, 23.852], [5.343, 1.45, 16.667], [8.895, 5.662, 23.412], [8.632, 3.404, 17.101], [3.49, 4.017, 19.673], [10.188, 3.91, 23.78], [6.473, 7.427, 20.235], [10.185, 0.413, 23.78], [4.933, 3.912, 23.806], [1.86, 1.918, 18.393], [4.891, 2.165, 21.849], [3.294, 7.698, 19.368], [0.187, 0.479, 15.14], [3.269, 5.744, 18.78], [7.425, 8.802, 17.824], [2.172, 2.157, 22.034], [5.437, 5.159, 16.373], [1.057, 7.41, 22.31], [8.894, 9.163, 23.412], [6.5, 8.751, 16.134], [7.417, 5.664, 22.033], [5.284, 5.951, 18.322], [9.966, 7.307, 14.211], [7.748, 7.413, 23.846], [6.302, 3.914, 22.33], [10.143, 9.163, 21.824], [3.401, 10.416, 19.742], [1.278, 5.581, 18.116], [4.519, 1.971, 13.514], [1.597, 4.856, 15.832], [10.071, 1.996, 17.455], [4.909, 9.566, 17.301], [0.662, 2.517, 10.852], [6.576, 0.213, 15.527], [8.772, 9.173, 19.533], [8.433, 0.7, 14.307], [5.396, 1.234, 11.605], [4.015, 6.981, 13.978], [0.84, 3.844, 20.26], [1.215, 0.307, 13.177], [9.991, 4.218, 13.18], [9.717, 0.255, 12.568], [0.909, 4.435, 11.657], [7.241, 2.001, 17.558], [7.983, 5.579, 14.41], [8.82, 6.705, 19.238], [5.114, 9.01, 19.53], [2.318, 3.109, 14.79], [5.677, 6.957, 15.532]]}, "structure_after_r2SCAN": {"cell_angstrom": [10.5, 10.5, 29.0], "elements": "O Si Si Si O O O Si O O O O O O O Si O O Si Si O O Si O O Si O O Si O Si O Si O Si O O O Si O O O O O Si Si O O O Si O O O O Si O O Si O O O O O Si O Si O Si Si Si O O O O Hf O O O Hf Hf O Hf O Hf Hf O O Hf O O O O Hf O O O O Hf Hf O O O Hf O O Hf O O O O Hf O Hf Hf O O Hf Hf Hf O O O O O O O O O Hf O O Hf Hf Hf Hf O O O O Hf O O O O Ho O O O O Ho Gd Ho Ho O Gd O O Ho O O O Ho O O", "tags": "00010101100101010011101101110001011110000001000010010101011110101100010112121211111222221212111212222222112122211212121121221211112122121122211111111111111111111111", "positions_angstrom": [[7.743, 0.365, 5.481], [9.655, 6.299, 8.1], [7.18, 1.645, 6.356], [8.229, 6.499, 13.808], [1.966, 5.513, 5.684], [2.76, 3.876, 9.666], [10.245, 7.582, 7.315], [2.641, 9.482, 10.196], [1.389, 10.414, 10.834], [6.762, 8.245, 5.287], [7.498, 1.3, 7.934], [4.846, 7.412, 12.218], [8.402, 5.485, 7.45], [3.634, 7.998, 15.01], [0.429, 5.288, 8.022], [3.354, 2.714, 13.738], [3.124, 0.401, 6.708], [3.268, 7.054, 7.446], [9.188, 7.126, 11.133], [3.676, 3.869, 11.033], [4.179, 4.085, 14.107], [9.973, 4.476, 5.73], [4.016, 6.962, 10.949], [1.823, 8.377, 17.119], [5.882, 6.712, 7.274], [8.771, 3.69, 14.454], [5.033, 3.077, 10.995], [7.122, 10.195, 10.062], [1.796, 0.036, 7.578], [5.55, 1.588, 6.157], [4.544, 6.226, 8.032], [9.42, 0.498, 10.004], [3.195, 3.532, 8.124], [9.223, 6.549, 9.632], [0.654, 6.977, 13.334], [4.692, 2.375, 15.856], [1.307, 8.413, 13.355], [1.057, 1.199, 8.472], [6.973, 10.341, 8.483], [4.412, 6.795, 5.148], [4.245, 4.676, 7.65], [9.366, 8.758, 5.296], [4.045, 2.17, 8.233], [2.718, 7.912, 10.665], [7.913, 9.271, 5.876], [8.308, 4.665, 6.052], [7.144, 5.593, 5.249], [2.264, 9.379, 8.623], [2.685, 3.231, 12.201], [2.872, 6.86, 5.868], [5.365, 10.351, 8.125], [4.774, 6.567, 9.579], [7.734, 9.245, 7.525], [3.964, 10.234, 10.628], [6.051, 6.814, 5.662], [3.459, 5.462, 11.481], [7.751, 3.126, 6.026], [8.532, 10.288, 11.229], [0.152, 6.56, 11.766], [2.785, -0.098, 15.947], [8.136, 6.444, 12.166], [1.903, 3.441, 7.112], [1.634, 5.732, 13.789], [0.908, 4.65, 6.589], [8.941, 8.678, 11.159], [3.12, 8.825, 16.26], [0.64, 10.018, 6.607], [0.274, 8.526, 6.116], [4.538, 0.976, 7.275], [0.429, 1.06, 9.998], [1.712, 7.989, 5.478], [7.286, 0.246, 12.326], [8.0, 2.271, 14.761], [1.607, 4.626, 21.791], [9.951, 1.114, 19.409], [9.58, 1.131, 21.584], [9.505, 3.841, 15.93], [1.608, 8.127, 21.794], [2.909, 1.068, 19.628], [9.963, 4.656, 19.417], [4.495, 0.917, 18.46], [6.571, 4.692, 19.167], [0.364, -0.604, 20.077], [3.074, 8.125, 23.191], [5.738, -0.618, 22.09], [6.853, 1.134, 21.792], [4.326, 4.632, 21.607], [5.738, 6.38, 22.09], [6.834, 4.012, 17.135], [4.369, -0.621, 23.564], [8.594, 2.994, 18.888], [7.184, 2.882, 23.608], [6.476, 0.987, 19.37], [6.066, 2.881, 19.975], [3.005, 4.672, 16.544], [6.851, 8.132, 21.795], [7.486, 7.759, 14.492], [3.074, 1.125, 23.192], [8.33, 1.131, 23.172], [9.623, 6.381, 23.539], [7.182, -0.617, 23.607], [9.579, 4.63, 21.584], [3.072, 4.626, 23.189], [4.325, 8.131, 21.608], [-0.393, 8.742, 18.019], [1.351, 8.172, 19.241], [1.926, 6.375, 23.608], [8.226, 0.032, 19.452], [1.926, 2.876, 23.607], [4.369, 6.377, 23.565], [0.494, -0.624, 22.072], [0.302, 6.493, 19.952], [0.563, -0.336, 16.884], [0.494, 2.876, 22.07], [5.79, -0.726, 20.035], [1.925, -0.625, 23.612], [4.903, 0.616, 16.498], [8.33, 4.63, 23.172], [8.218, 2.528, 16.982], [2.962, 3.03, 19.474], [9.624, 2.877, 23.54], [5.919, 6.4, 20.016], [9.621, -0.62, 23.54], [4.369, 2.879, 23.566], [1.375, 0.905, 18.317], [4.326, 1.132, 21.609], [2.832, 6.726, 19.146], [-0.139, -0.209, 15.066], [2.806, 4.774, 18.586], [6.917, 7.96, 17.679], [1.608, 1.124, 21.794], [5.014, 4.317, 16.217], [0.493, 6.377, 22.07], [8.329, 8.13, 23.172], [6.057, 8.001, 15.959], [6.852, 4.631, 21.793], [4.806, 4.906, 18.182], [9.806, 6.737, 14.228], [7.184, 6.38, 23.606], [5.738, 2.881, 22.09], [9.579, 8.13, 21.584], [2.877, 9.443, 19.593], [0.83, 4.645, 17.928], [4.046, 1.327, 13.276], [1.139, 4.278, 15.604], [9.582, 1.042, 17.32], [4.486, 8.875, 17.183], [0.45, 2.466, 10.745], [6.141, -0.538, 15.352], [8.385, 8.169, 19.283], [8.192, 0.001, 14.305], [5.356, 0.958, 11.536], [3.921, 6.277, 13.792], [0.313, 2.845, 20.04], [1.165, 0.077, 13.323], [9.94, 3.731, 13.357], [9.652, 0.148, 12.528], [0.736, 4.193, 11.795], [6.754, 1.174, 17.352], [7.784, 4.988, 14.269], [8.331, 5.727, 19.035], [4.639, 8.051, 19.335], [1.943, 2.53, 14.54], [5.416, 6.133, 15.442]]}, "notes_on_the_results": {"known_limit": "Where our DFT code holds a lanthanide's 4f shell in the core, it uses pslibrary's PAW files with an added f projector. That projector was set by agreement with VASP, so a repeat in VASP isn't wholly independent. "}, "run_times": ["melt and quench of 2 cells with the learned potential PET-MAD, 64 runs (164 atoms): 2,476 to 5,236 s each on 4 vCPUs (AMD EPYC, Intel Xeon).", "r²SCAN relaxation in VASP, 128 runs (164 atoms): 1,748 to 6,874 s each on 16 vCPUs (AMD EPYC, Intel Xeon).", "HSE06 single point in VASP, 4 runs (164 atoms): 1,313 to 2,103 s each on 16 vCPUs (AMD EPYC, Intel Xeon)."]}